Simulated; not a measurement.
{"formula": "ZrNiGe", "space_group": "Pnma", "property": "surface energy and work function", "of": {"face": "(1 0 1)", "termination": "Ge, with Zr at 0.10 Å beneath it as cut"}, "method": {"name": "r²SCAN on a slab", "program": "dft", "known_error": "In our r²SCAN tests, work functions were 0.2 eV too low on average and up to 0.7 (37 faces of 16 crystals), and five elements' mean surface energies within 21% of measurement; compounds' are untested."}, "notes": ["The slab has no spin, so any moment that Ni would take up at the face is left out.", "The surface stress is rough: in our test on one face of a metal, it went from 0.8 to 1.9 N/m with the mesh and the thickness.", "The cut breaks 15.7 Zr–Ge (2.75 to 2.77 Å), 15.7 Zr–Ni (3.10 to 3.12 Å), 15.7 Zr–Zr (3.39 to 3.42 Å) and 5.2 Ni–Ge (2.52 Å) bonds per nm², for the two new faces together.", "The slab is bare and stoichiometric. A learned potential (PET-OMat) chose its cut and starting positions, from which r²SCAN relaxed it. A reconstruction may have been missed, and no other thickness was tried."], "values": {"surface_energy_J_per_m2": 1.88, "work_function_eV": 3.51, "tensile_surface_stress_averaged_over_directions_N_per_m": -1.1, "outer_atoms_move_out_from_slab_middle_A": {"Ge": -0.27}}, "structure": {"cell": {"a": 6.56, "b": 3.879, "c": 7.328}, "sites": [["Zr", "4c", 0.0165, 0.25, 0.1914], ["Ni", "4c", 0.1395, 0.25, 0.5625], ["Ge", "4c", 0.2676, 0.25, 0.8873]], "relaxed_in": "r²SCAN", "starting_structure": "a calculated one from the Materials Project", "slab": {"atoms": 36, "thickness_A": 14.7, "surface_cell": {"a": 3.88, "b": 9.84, "gamma": 90.0}}}, "ground_state": {"method": "r²SCAN", "program": "dft", "energy_above_hull_meV_per_atom": 33, "magnetic_order": "none"}, "notes_on_the_results": {"notes": ["The remaining notes are on the crystal's structure and ground state.", "The crystal lies 33 meV per atom above another structure of this formula, one built by analogy with a form of ZrNiSn, in space group F-43m."]}, "run_times": {"this_property": ["The learned potential PET-OMat, first guess at the structure, which DFT may not use (12 atoms): 8 s on 4 vCPUs (AMD EPYC).", "The learned potential PET-OMat, screening and relaxations of candidate slabs, 3 runs (at most 112 atoms): from 52 s (1 face) to 2.5 min (13 faces) on 16 vCPUs, summing to 4.4 min.", "r²SCAN relaxation in a fixed cell (36 atoms, 40 k-points, cell with vacuum, 8 steps): 83 s on 16 vCPUs (Intel Xeon).", "r²SCAN single point (36 atoms, 84 k-points, cell with vacuum): 3.5 min on 4 vCPUs (Intel Xeon Platinum 8488C).", "r²SCAN single point, 2 runs: 34 s (12 atoms, 1,176 k-points) and 48 s (24 atoms, 560 k-points) on 16 vCPUs.", "r²SCAN relaxation in a fixed cell, 2 runs (cell with vacuum): 39 s (24 atoms, 60 k-points, 5 steps) and 83 s (48 atoms, 30 k-points, 6 steps) on 16 vCPUs (AMD EPYC).", "r²SCAN single point, 3 runs: from 22 s (12 atoms, 1,134 k-points) to 75 s (48 atoms, 56 k-points, cell with vacuum) on 16 vCPUs (AMD EPYC), summing to 2.1 min.", "Together these used 3.3 vCPU-hours.", "These runs were for 3 cuts of its faces together."]}}